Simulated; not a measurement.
{"formula": "Rb2HgO2", "space_group": "I4/mmm", "property": "band gap under pressure", "method": {"name": "r²SCAN, from cells of slightly less and more volume with the shape and atoms relaxed, at 0 K", "program": "dft", "known_error": "In our tests of r²SCAN on nine mostly stiff crystals without moments, the gap's dE/d ln V was on average 1.0 eV from the measured one and its dE/dP 7 meV per GPa, though a soft crystal's error per GPa can be many times that."}, "notes": ["The slopes leave out spin–orbit coupling, which can change them.", "The remaining notes are on the crystal's structure and ground state.", "The gap in r²SCAN is typically 20 to 30% too narrow, by our tests."], "caution": "Some of these results are doubtful; see the notes after them.", "structure": {"cell": {"a": 4.135, "c": 14.246}, "sites": [["Rb", "4e", 0, 0, 0.3328], ["Hg", "2a", 0, 0, 0], ["O", "4e", 0, 0, 0.1381]], "relaxed_in": "r²SCAN", "starting_structure": "a measured one from the Crystallography Open Database"}, "values": {"gap_slope_with_pressure_meV_per_GPa": null, "gap_slope_with_log_volume_eV": null, "least_direct_gap_slope_with_log_volume_eV": -1.49, "hydrostatic_bulk_modulus_GPa": 27.4}, "ground_state": {"method": "r²SCAN", "program": "dft", "energy_above_hull_meV_per_atom": 0, "band_gap_eV": 2.58, "band_gap_with_spin_orbit_eV": 2.5, "magnetic_order": "none"}, "notes_on_the_results": {"notes": ["With 2% less and more volume (steps of 0.02 in ln V), and the shape and atoms relaxed, the pressure changes by +0.58 and −0.52 GPa, which is a bulk modulus of 27.4 GPa. Each 1% of volume changes a by 0.45% and c by 0.09%.", "The r²SCAN gap changes by −31 meV when squeezed and by +11 meV when stretched. Those make no single slope, as the bottom of the conduction bands moves to another k-point when stretched. The squeezed side alone gives a dE/d ln V of 1.55 eV and the stretched side 0.57, and neither counts as a result.", "The least direct gap changes by +30 meV when squeezed and by −30 meV when stretched, so its dE/d ln V is −1.49 eV and its dE/dP is 54.5 meV per GPa."]}, "run_times": {"this_property": ["r²SCAN relaxation in a fixed cell, 5 runs (5 atoms, 400 k-points): from 10 s (1 step) to 18 s (3 steps) on 4 vCPUs (AMD EPYC), summing to 65 s.", "r²SCAN single point with band energies, 3 runs (5 atoms, 72 k-points): from 8 s to 9 s (both of those: bands at 41 k-points) on 4 vCPUs (AMD EPYC), summing to 25 s.", "Together these used 6.0 vCPU-minutes."]}}